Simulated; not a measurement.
{"formula": "SrCoO3", "space_group": "P6_3/mmc", "property": "magnetic ground state among collinear orders", "method": {"name": "r²SCAN+U (U = 2.3 eV on Co)", "program": "our DFT code", "known_error": "On oxides and halides with a U in our tests, it told rightly whether a magnet has a net moment or is an antiferromagnet in 158 of 184, missed measured ordered moments by 0.3 μB on average, and gave an order to 10 of 11 that really have none. Its competing phases and elements may have used any of our builds. Put on one zero, their energies agreed within 0.13 meV per atom in nine of ten, but about one magnetic run in fifty ended in another state."}, "notes": ["The moments are spins alone, and a site's is that within a sphere whose radius is about 0.4 of its atom's shortest bond.", "In our tests on oxides, the gap in r²SCAN with a U missed measured ones by 0.5 eV on average, and was about as often too wide as too narrow."], "caution": "Some of these results are doubtful; see the notes after them.", "structure": {"cell": {"a": 5.402, "c": 4.71}, "sites": [["Sr", "2c", "1/3", "2/3", 0.25], ["Co", "2a", 0, 0, 0], ["O", "6h", 0.8451, 0.6902, 0.25]], "relaxed_in": "r²SCAN+U (U = 2.3 eV on Co)", "starting_structure": "a guess, made by putting other elements into another crystal's structure, and relaxing or resizing it with learned potentials"}, "values": {"magnetic_order": "ferromagnetic", "kind_of_order_is_decided_in_this_method": false, "net_moment_μB_per_formula_unit": 1.0, "magnetisation_T": 0.2, "site_moments_μB": {"Co": 0.96}, "list_of_orders": [{"order": "parallel spins", "energy_meV_per_magnetic_atom": 0}, {"order": "spins opposed in none of the Co–Co pairs at 2.35 Å and 2/3 at 5.40 Å", "energy_meV_per_magnetic_atom": 0.3}, {"order": "spins opposed in half of the Co–Co pairs at 2.35 Å and 2/3 at 5.40 Å", "energy_meV_per_magnetic_atom": 23}, {"order": "spins opposed in half of the Co–Co pairs at 2.35 Å and none at 5.40 Å", "energy_meV_per_magnetic_atom": 24}, {"order": "spins opposed in all of the Co–Co pairs at 2.35 Å and 2/3 at 5.40 Å", "energy_meV_per_magnetic_atom": 42}]}, "measured": ["Measured on SrCoO3 (cubic perovskite, Pm-3m): ordered moment 2.1 μB (polycrystal, for Co, electrochemical synthesis).", "Measured on SrCoO3 (cubic perovskite, Pm-3m): ordered moment 2.5 μB (single crystal, for Co, high-pressure synthesis).", "Measured on SrCoO3 (cubic perovskite, Pm-3m): saturation moment per atom 0.5 μB."], "ground_state": {"method": "r²SCAN+U", "program": "our DFT code", "energy_above_hull_meV_per_atom": 18}, "repeats": [{"of": "relaxation and ground state", "report": ["VASP relaxed SrCoO₃ again in r²SCAN+U, from our DFT code's structure and magnetic order, with VASP's own PAW files. Our DFT code's values are in brackets.", "It has space group P6_3/mmc, with a = 5.404 Å (5.402 Å), c = 4.708 Å (4.710 Å), and no atom shifted by more than 0.002 Å within the cell.", "Formation energy: −1.948 eV per atom (−1.928).", "Volume: 11.91 Å³ per atom (11.90).", "Gap: 1.43 eV (1.31).", "Net moment: 1.00 μB per formula unit (1.00).", "Largest site moment: 0.96 μB (0.96).", "VASP's U acts within its atomic spheres, on other orbitals than our DFT code's, so the codes differ more than they would without a U. VASP's fitted energies for Co and O were matched to our DFT code's results, so the formation energies agree partly by construction.", "The repeat ended in the magnetic order that it was started in.", "VASP can't search for the lowest filling of the d orbitals, so it was started from the one that our DFT code found, and kept that. Started from free atoms instead, it finds another filling, with no gap, 32 meV per atom higher."], "run_times": {"this_calculation": ["The learned potential PET-OMat, finite-difference Hessian to precondition DFT's relaxation (10 atoms): 11 s on 4 vCPUs (AMD EPYC).", "VASP, r²SCAN+U relaxation (10 atoms, 384 k-points, spin-polarised, 2 steps): 12 min on 16 vCPUs (AMD EPYC).", "VASP, r²SCAN+U single point (10 atoms, 384 k-points, spin-polarised): 11 min on 16 vCPUs (AMD EPYC).", "VASP, r²SCAN+U single point with band energies (10 atoms, 384 k-points, bands at 133 k-points, spin-polarised): 10 min on 16 vCPUs (AMD EPYC).", "Together these used 8.9 vCPU-hours."]}}], "notes_on_the_results": {"notes": ["By their coarse meshes of k-points, the list's energies can be several meV off.", "Another structure of this formula, one built by analogy with a form of BaSr₃Co₄O₁₂, in space group Pnma, lies 15 meV per atom below the crystal.", "The magnetic order is undecided, since the lowest states are too close to rank with confidence. One of them has opposed spins and no net moment, and the values are for another.", "This is the lowest state found from 12 collinear starts. The list's distances and energies, per Co, are from rougher runs with fewer k-points, on the structure relaxed from parallel spins. With the full k-points, and relaxed only where that promised a gain, the best other state lies 0.3 meV per Co higher. The gap depends on the order: in r²SCAN+U and on the same k-points, another state, with opposed spins and no net moment, has a gap that is 0.09 eV wider. The list leaves out further states, from +43 up.", "The electrons with a U may settle in several states, and this is the lowest that a search found in this cell. The orbitals with a U have less symmetry than the starting structure, and the atoms were free to follow. A run that starts from free atoms' orbitals, with high parallel spins, ends instead in a metal. That lies 28 meV per atom above the lowest state that a search of the orbitals finds, with both on a starting guess that a learned potential had relaxed and DFT hadn't."]}}